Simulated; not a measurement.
{"formula": "Zr4InC2S", "space_group": "P-6m2", "property": "optical response and colour of a metal", "method": {"name": "r²SCAN", "program": "dft", "known_error": "In our tests on 21 metals, its reflectance near 633 nm missed the measured one by 4 percentage points in the median, but by 19 to 28 in copper, TiN and AuAl₂, and in an earlier test by 38 in VN."}, "notes": ["The spectrum is that of independent particles, without local fields or spin–orbit coupling. The free electrons' damping isn't calculated, but taken as 0.1 eV. The transitions between bands are smeared by 0.1 eV, and their lifetimes, which would smooth peaks and dips, are left out.", "A reflectance is a flat surface's at normal incidence, and the colour is that of its mirror reflection in daylight. They and ε are means over polarisations. The film is free-standing and has that mean ε, and the sunlight is AM1.5G. The sphere is far smaller than the wavelength, and a value for a range is a mean over photon energy.", "The lowest plasmon is taken as the first energy at which ε₁ rises through zero with an ε₂ under 2, or under 5 if that zero is sharp. The strongest peak of energy loss can lie far higher. Over 8 eV ε₁ often grazes zero, so the plasmon can be many eV wide, and another zero could have counted. Its energy hasn't been tested against measurement."], "structure": {"cell": {"a": 3.396, "c": 13.589}, "sites": [["Zr", "2g", 0, 0, 0.365], ["Zr", "2h", "1/3", "2/3", 0.1838], ["In", "1a", 0, 0, 0], ["C", "2i", "2/3", "1/3", 0.2737], ["S", "1d", "1/3", "2/3", 0.5]], "relaxed_in": "r²SCAN", "starting_structure": "a calculated one from the Open Quantum Materials Database"}, "values": {"unscreened_plasma_energy_of_free_electrons_eV": 2.99, "least_unscreened_plasma_energy_over_polarisations_eV": 1.82, "polarisation_of_plasmon_and_onset": "across c", "lowest_plasmon_eV": 16.86, "interband_onset_eV": null, "reflectance_percent": {"450 nm": 41, "550 nm": 46, "633 nm": 49, "650 nm": 50}, "permittivity_at_633_nm": {"ε1": 1.5, "ε2": 16}, "interband_ε2": {"0.5 eV": 41, "0.75 eV": 36, "1 eV": 36, "1.25 eV": 26, "1.5 eV": 18, "2 eV": 16, "3 eV": 12, "5 eV": 10}, "colour_CIELAB": {"L*": 74, "a*": 0, "b*": 5, "C*": 5}, "sunlight_absorbed_by_an_opaque_piece_percent": 48, "daylight_through_a_10_nm_film_percent": 31, "width_of_hyperbolic_range_eV": 0.0, "absorption_of_a_small_sphere_in_water_um2_per_um3": {"400 to 700 nm": 16, "700 to 1350 nm": 5.6}, "mean_interband_ε2_from_800_to_2500_nm": 31}, "ground_state": {"method": "r²SCAN", "program": "dft", "energy_above_hull_meV_per_atom": 0, "magnetic_order": "none"}, "notes_on_the_results": {"notes": ["The free electrons' plasma energy is 2.99 eV (3.4 across c and 1.8 along c). The plasmon is given for light polarised across c, where the crystal conducts best. That polarisation's ε₁ first rises through zero at 0.65 eV, but with an ε₂ of 46 that is too damped to count as a plasmon. The lowest zero that is sharp, or has little loss, is the plasmon at 16.86 eV.", "Up to 8 eV, the mean ε₂ of the transitions between bands has local peaks of 41 at 0.5 eV and 9.6 at 6.4 eV. For light polarised across c, the ε₂ of the transitions between bands is already over 1 at 0.3 eV, the lowest energy that is looked at, so no onset is given. A clear window, in which it stays under 1 just above the plasmon, is looked for only where the plasmon lies under 5 eV.", "The absorption of a small sphere of it in water has no strong, clear peak between 0.5 and 5 eV, but rises to 43 μm² per μm³ by 5 eV. The sphere's plasmon needs ε₁ near −3.5 and a small ε₂.", "From 1.05 eV to 1.70 eV, ε₁ is negative for one polarisation and positive for another, and that is the widest of several such stretches. But to count as hyperbolic it has to be larger in size than ε₂ in both, and no such range is 0.05 eV wide. Within that stretch it comes nearest at 1.40 eV, where ε is −8.4 + 23i across c and 14 + 15i along c."]}, "run_times": {"this_property": ["r²SCAN single point with independent-particle optics (8 atoms, 676 k-points, 99 bands, k·p interpolation between the k-points): 68 s on 4 vCPUs (AMD EPYC)."]}}